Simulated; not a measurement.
{"formula": "BaAgGa2Al", "space_group": "I-4m2", "property": "plasma frequency and Fermi velocity", "method": {"name": "r²SCAN", "program": "The DFT code and BoltzTraP2 26.3.1", "known_error": "In our tests on 28 metals, its plasma frequencies missed the measured ones by 13% in the median and were mostly too high, most of all in the magnets Fe and FeSn, at 1.7 and 2.6 times the measured."}, "notes": ["BoltzTraP2 interpolated the bands from 180 irreducible k-points. The sums over the Fermi surface are at 300 K, without spin–orbit coupling. The plasma frequency is Drude's, unscreened. All electrons are taken to have one mean free path λ, which isn't calculated. Correlations that make electrons heavier are left out."], "values": {"plasma_frequency_eV": 4.76, "rms_fermi_velocity_1e5_m_per_s": 7.34, "resistivity_times_mean_free_path_1e-16_ohm_m2": 16.4, "lowest_plasma_frequency_eV": 4.7, "highest_plasma_frequency_eV": 4.88, "resistivity_times_mean_free_path_along_best_axis_1e-16_ohm_m2": 15.7, "resistivity_times_mean_free_path_along_worst_axis_1e-16_ohm_m2": 17.7}, "structure": {"cell": {"a": 4.509, "c": 11.248}, "sites": [["Ba", "2a", 0, 0, 0], ["Ag", "2c", 0, 0.5, 0.25], ["Ga", "4e", 0, 0, 0.3804], ["Al", "2d", 0, 0.5, 0.75]], "relaxed_in": "r²SCAN", "starting_structure": "a calculated one from the Alexandria database"}, "ground_state": {"method": "r²SCAN", "program": "dft", "energy_above_hull_meV_per_atom": 32, "magnetic_order": "none"}, "notes_on_the_results": {"notes": ["The plasma frequency is 4.70 eV in the ab plane and 4.88 along c, with a root mean square of 4.76. On their own k-mesh, these sums have 0.37 states per eV and atom at the Fermi level.", "The resistivity times λ is 15.7 × 10⁻¹⁶ Ω m² in the ab plane and 17.7 along c, with a harmonic mean of 16.4."]}, "run_times": {"this_property": ["r²SCAN single point with band energies, 3 runs (5 atoms, 400 k-points): from 14 s (bands at 66 k-points) to 30 s (bands at 320 k-points) on 4 vCPUs (AMD EPYC), summing to 67 s.", "BoltzTraP2, band interpolation and Boltzmann transport, 2 runs (5 atoms, 3 bands): 6 s (66 irreducible k-points) and 8 s (180 irreducible k-points) on 4 vCPUs (Intel Xeon).", "Together these used 5.4 vCPU-minutes."]}}